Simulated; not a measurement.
{"fragment": "CH3N(CH2)NH2", "formula": "C2H7N2", "face": "Ni(111)", "about": "Part of a network of reactions for the thermal atomic layer deposition of Ni on itself. The slab was cut from the crystal at rev-vdW-DF2's lattice (a = 3.497 Å), and is 6.1 Å thick, with its lowest 50% of atoms held. It's a magnet in rev-vdW-DF2, with up to 0.7 μB on an atom, and the learned potentials that proposed its structures take no spin. In rev-vdW-DF2's tests of this slab with Cl, CO and an adatom, a finer k-mesh than the energies' moved an energy of adsorption by up to 0.01 eV (0.8%), a wider cell (where the site was the same) by 0.007 eV (0.4%), and more held layers by 0.01 eV (0.6%), where the percentages are of those energies' mean size. r²SCAN+rVV10 makes the clean slab a stronger magnet than rev-vdW-DF2 does (0.81 μB an atom against 0.65), and can stand apart on it: counted from CH₄ and H₂, it puts a C atom 0.48 eV higher, against at most 0.13 on the pure metals without spin.", "method": "Plane-wave PAW DFT. rev-vdW-DF2 made the structures and vibrations, from starts that learned potentials proposed, and r²SCAN+rVV10, optB88-vdW and RPBE are single points on those structures. optB88-vdW is close kin to rev-vdW-DF2, so their agreement shows little, and RPBE has no dispersion, so it binds large fragments too weakly. A star marks what is adsorbed. Each fragment is alone in its cell on a clean face, where a film that grows is crowded and rough. Energies are electronic, with no zero-point energy unless they say so. The slab is Ni64, with its lowest 32 atoms held, in a cell of 0.85 nm² by 22.5 Å, with a dipole correction. Its k-mesh is 2×2 shifted for structures and 3×3 shifted for energies, which are extrapolated from a Gaussian smearing of 0.2 eV. Each energy had a search for lower electronic states. rev-vdW-DF2's also tested for a magnet, and the other methods have spin only where it found one. Free molecules and solids were relaxed in rev-vdW-DF2 too, in cells and meshes of their own, and each method has one cutoff for them and the slab. Atoms count as bonded within 1.22 times the sum of their covalent radii plus 0.1 Å, and hollows of different stacking aren't told apart. Wavenumbers are with the slab held still, so by the reduced mass the stretch of a bond to one of its atoms is too low, by up to about half where that atom is much the lighter.", "search": "The learned potential PET-MAD relaxed 112 starts, which were made by docking it at random sites. It then tried 64 changes to the lowest. Another learned potential relaxed 144 more starts. DFT relaxed 5 of the proposed structures.", "known_errors": ["Against 9 binding energies of H, O and small molecules on Ru, Rh and Ir, derived from measurements, the mean absolute error was 0.33 eV (29% of the mean size) in rev-vdW-DF2, 0.49 (43%) in r²SCAN+rVV10, 0.33 (29%) in optB88-vdW and 0.29 (25%) in RPBE. In rev-vdW-DF2, all of them were too strong. RPBE's error is mostly that of NH₃ and two alkanes, which it binds too weakly or not at all. In rev-vdW-DF2, 7 differences between them of over 0.2 eV (0.61 on average) were 25% off, and 100% had the right sign. So rev-vdW-DF2 missed our pass mark (0.2 eV and 25%, with differences under 50% off and 85% right in sign). Trends between faces are barely tested. No measured case had a halogen, a precursor or a large ligand, or was on Mo or a compound.", "A random 75 early fragments were searched again, about three times as hard and from another seed. In rev-vdW-DF2 that found a state over 0.1 eV lower (3% of a mean formation energy) in 6 of them, by at most 0.8 eV. The larger ones among them had had about 50 to 65 starts on PET-MAD, where later ones have 112."], "formation_energy_eV": {"reaction": "2 CH4(g) + 2 NH3(g) → CH3N(CH2)NH2* + 3.5 H2(g)", "rev-vdW-DF2": 2.41, "r²SCAN+rVV10": 2.54, "optB88-vdW": 2.39, "RPBE": 4.24, "range": "1.85 eV, 64% of their mean size (0.15 eV without RPBE)", "signs": "agree"}, "in_rev-vdW-DF2": {"bonded": "C to 1 Ni; N to 1 Ni (×2)", "bonds_to_the_slab_Å": {"C1–Ni(s)": [1.95], "N4–Ni(s)": [2.02], "N9–Ni(s)": [2.01]}, "own_bonds_Å": {"C1–N4": 1.48, "N4–C5": 1.47, "N4–N9": 1.46}, "bader_charge_e": -0.1, "bader_charges_e": {"C1": 0.1, "N4": -0.66, "C5": 0.29, "N9": -0.68}, "work_function_eV": {"clean": 5.33, "with_it": 3.64}, "d_band_centre_of_the_bonded_atoms_when_clean_eV": -1.46, "moment_of_the_cell_μB": {"clean": 41.45, "with_it": 40.79}, "largest_move_of_a_slab_atom_Å": 0.11, "wavenumbers_cm-1": "95 121 124 192 262 307 334 440 482 520 562 622 764 908 1014 1042 1058 1112 1139 1204 1277 1378 1393 1422 1436 1548 2844 2899 2939 2999 3035 3212 3331", "poses_and_their_eV_above_it_on_the_structures_mesh": [["C to 1 Ni; N to 1 Ni (×2)", 0.0], ["C to 1 Ni; N to 1 Ni", 0.24], ["C to 2 Ni; N to 1 Ni", 0.27]], "structure_Å": "C1 0.00 0.00 1.88; H2 0.76 0.44 2.56; H3 -0.99 0.37 2.19; N4 -0.02 -1.47 2.00; C5 -0.78 -1.99 3.15; H6 -0.35 -1.63 4.10; H7 -0.77 -3.09 3.12; H8 -1.82 -1.65 3.05; N9 1.36 -1.93 2.02; H10 1.90 -1.39 2.72; H11 1.37 -2.93 2.28; Ni(s) 0.63 0.40 0.08; Ni(s) -0.59 -1.83 0.10; Ni(s) 1.94 -1.81 0.10"}, "run_times": ["a search for a fragment's poses with the learned potential PET-MAD (75 atoms): 425 s on 16 vCPUs (AMD EPYC).", "relaxations with a learned potential, and not DFT (75 atoms): 22 s on one shared H100.", "rev-vdW-DF2 relaxation of a slab, 6 runs (64 to 75 atoms): 78 to 659 s each on 16 vCPUs (AMD EPYC, Intel Xeon).", "rev-vdW-DF2 single point on a slab, with a search for lower electronic states, 3 runs (64 to 75 atoms): 145 to 257 s each on 16 vCPUs (AMD EPYC, Intel Xeon).", "r²SCAN+rVV10 single point on a slab, with a search for lower electronic states, 2 runs (64 to 75 atoms): 531 to 550 s each on 16 vCPUs (AMD EPYC, Intel Xeon).", "optB88-vdW single point on a slab, with a search for lower electronic states, 2 runs (64 to 75 atoms): 158 to 281 s each on 16 vCPUs (AMD EPYC).", "RPBE single point on a slab, with a search for lower electronic states, 2 runs (64 to 75 atoms): 145 to 316 s each on 16 vCPUs (AMD EPYC, Intel Xeon).", "rev-vdW-DF2 force constants of an adsorbate by finite differences in the DFT code, 2 runs (75 atoms): 993 to 1,523 s each on 16 vCPUs (AMD EPYC, Intel Xeon)."]}